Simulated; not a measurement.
{"formula": "Cu2Au6Al", "space_group": "P4_2/mnm", "property": "Mössbauer parameters", "of": {"nucleus": "197Au"}, "method": {"name": "r²SCAN", "program": "dft", "known_error": "Those of linear gold(I) were 11 to 38% too small, and those of square-planar gold(III) up to 1.9 mm/s off, most of all where the measured one is near zero."}, "notes": ["Spin–orbit coupling is left out, which can move the gradients at and beside Au. In our tests it moved some heavy elements' by next to nothing, and Bi's in Bi₂Se₃ by over half."], "caution": "Some of these results are doubtful; see the notes after them.", "structure": {"cell": {"a": 8.229, "c": 4.208}, "sites": [["Cu", "4f", 0.3074, 0.3074, 0], ["Au", "4g", 0.3672, 0.6328, 0], ["Au", "8i", 0.0201, 0.6786, 0], ["Al", "2a", 0, 0, 0]], "relaxed_in": "r²SCAN", "starting_structure": "a calculated one from the Alexandria database"}, "values": {"sites": {"Au1": {"isomer_shift_mm_per_s": null, "quadrupole_splitting_mm_per_s": -0.47, "Vzz_1e21_V_per_m2": -4.3, "asymmetry": 0.44, "Vzz_axis": "at right angles to c"}, "Au2": {"isomer_shift_mm_per_s": null, "quadrupole_splitting_mm_per_s": 0.79, "Vzz_1e21_V_per_m2": 7.4, "asymmetry": 0.01, "Vzz_axis": "at right angles to c (towards a neighbouring Au)"}}}, "ground_state": {"method": "r²SCAN", "program": "dft", "energy_above_hull_meV_per_atom": 0, "magnetic_order": "none"}, "notes_on_the_results": {"notes": ["The parameters are for atoms at rest. Velocities are for the γ ray of 77.3 keV. The splitting has the sign of eQVzz, for the ground level's tabulated quadrupole moment Q of +547 mb (Stone, IAEA, INDC(NDS)-0833, 2021). A site's number counts its element's sites in the structure's order.", "At Au1 the isomer shift comes out as +1.16 mm/s.", "At Au1, a coarser mesh of k-points changes the quadrupole splitting by 0.03 mm/s.", "At Au2 the isomer shift comes out as +0.88 mm/s.", "By Löwdin's projections in the DFT code, Au1's d orbitals hold 9.70 electrons, and dxy + dx²−y² − (dxz + dyz)/2 − dz² is −0.04, with z along the axis of Vzz; Au2's d orbitals hold 9.74 electrons, and dxy + dx²−y² − (dxz + dyz)/2 − dz² is +0.03, with z along the axis of Vzz. These counts move charge from anions to cations, so they compare only between sites with like neighbours, and to about 0.03 electron. A positive imbalance makes Vzz more positive, but uneven p orbitals, which aren't counted, often outweigh it.", "The isomer shift is against a source in Pt, from the density at the nucleus by a straight line that is fitted to the measured shifts of 12 sites. It misses those by nearly a fifth of their range, so the shift isn't given as a value."]}, "run_times": {"this_property": ["r²SCAN single point with electric field gradients (18 atoms, 648 k-points): 70 s on 4 vCPUs (Intel Xeon).", "r²SCAN single point with electric field gradients on a coarser k-mesh as a check (18 atoms, 300 k-points): 26 s on 4 vCPUs (Intel Xeon).", "r²SCAN single point (18 atoms, 300 k-points): 69 s on 4 vCPUs (Intel Xeon).", "Together these used 11 vCPU-minutes."]}}